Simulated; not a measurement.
{"formula": "Bi3SbSe6", "space_group": "P2_1/m", "property": "dielectric response", "method": {"name": "r²SCAN perturbation theory for the field, and r²SCAN+rVV10 finite displacements for the vibrations, at 0 K", "program": "dft", "known_error": "In our tests of r²SCAN on salts of Pb or Bi, without spin–orbit coupling, the static permittivity was typically 17% from the measured one and up to 68% (12 crystals), and the electronic permittivity was typically 26% too low where it was over 10 (6 crystals)."}, "notes": ["The indices and the reflectance, at normal incidence, hold well below the gap and above the vibrations, and the polarisability is by Clausius and Mossotti's relation. A single permittivity is a mean over directions, and the single index and the reflectance follow from the mean electronic permittivity. The principal indices are listed lowest first, and the birefringence is their spread.", "Tensors have x along a and y in the plane of a and b, and a Born tensor is that of the atom at its site's listed position, with a row for each direction of the field. An element's sites are numbered in the structure's order.", "The listed frequencies are harmonic, at Γ and transverse, with each degenerate set given once. Stability away from Γ wasn't calculated.", "The remaining notes are on the crystal's structure and ground state.", "The ground state's band edges weren't searched for again with spin–orbit coupling, so its gap with that may be too wide. The ground state's two gaps alone don't show whether spin–orbit coupling has inverted the bands.", "Without spin–orbit coupling, the gap in r²SCAN+rVV10 of a compound of Pb, Bi or Po can be far wider than the real one, as it is in PbTe and Bi₂Te₃.", "With spin–orbit coupling a gap in r²SCAN+rVV10 is usually too narrow, unless the bands are inverted, so it needn't be nearer the real one than the gap without."], "caution": "Some of these results are doubtful; see the notes after them.", "structure": {"cell": {"a": 12.197, "b": 4.093, "c": 12.313, "beta": 107.94}, "sites": [["Bi", "2e", 0.0451, 0.25, 0.3364], ["Bi", "2e", 0.4246, 0.25, 0.8526], ["Bi", "2e", 0.6528, 0.25, 0.5692], ["Sb", "2e", 0.8157, 0.25, 0.0231], ["Se", "2e", 0.0349, 0.25, 0.8861], ["Se", "2e", 0.2344, 0.25, 0.2616], ["Se", "2e", 0.3906, 0.25, 0.0688], ["Se", "2e", 0.431, 0.25, 0.608], ["Se", "2e", 0.752, 0.25, 0.2088], ["Se", "2e", 0.8702, 0.25, 0.5069]], "relaxed_in": "r²SCAN+rVV10", "starting_structure": "a calculated one from the Alexandria database"}, "values": {"static_permittivity": 56.4, "electronic_permittivity": 14.5, "ionic_permittivity": 41.9, "refractive_index": 3.81, "principal_refractive_indices": [3.387, 3.935, 4.085], "birefringence": 0.698, "reflectance_below_the_gap": 0.342, "electronic_polarisability_Å3_per_formula_unit": 57.2, "static_permittivity_tensor": [[47.0, 0, 8.0], [0, 92.2, 0], [8.0, 0, 30.0]], "electronic_permittivity_tensor": [[14.9, 0, 1.4], [0, 16.7, 0], [1.4, 0, 12.0]], "born_charges_e": [{"site": "Bi1", "mean": 4.31, "tensor": [[4.38, 0, 1.08], [0, 5.09, 0], [0.81, 0, 3.47]]}, {"site": "Bi2", "mean": 5.3, "tensor": [[4.17, 0, -0.24], [0, 6.26, 0], [0.18, 0, 5.46]]}, {"site": "Bi3", "mean": 5.13, "tensor": [[6.26, 0, 1.75], [0, 5.96, 0], [1.19, 0, 3.16]]}, {"site": "Sb", "mean": 4.9, "tensor": [[5.72, 0, -0.42], [0, 6.92, 0], [0.58, 0, 2.04]]}, {"site": "Se1", "mean": -3.6, "tensor": [[-2.66, 0, -1.29], [0, -6.2, 0], [-0.73, 0, -1.94]]}, {"site": "Se2", "mean": -2.96, "tensor": [[-2.97, 0, -0.89], [0, -3.58, 0], [-1.05, 0, -2.32]]}, {"site": "Se3", "mean": -3.95, "tensor": [[-4.02, 0, -0.73], [0, -4.79, 0], [-1.1, 0, -3.03]]}, {"site": "Se4", "mean": -3.61, "tensor": [[-3.67, 0, -0.13], [0, -2.98, 0], [0.52, 0, -4.16]]}, {"site": "Se5", "mean": -2.66, "tensor": [[-3.58, 0, 0.37], [0, -3.33, 0], [-0.62, 0, -1.07]]}, {"site": "Se6", "mean": -2.86, "tensor": [[-3.63, 0, 0.5], [0, -3.33, 0], [0.22, 0, -1.61]]}], "infrared_active_frequencies_cm-1": [15, 28, 30, 39, 47, 50, 60, 76, 78, 82, 92, 93, 102, 118, 122, 128, 133, 136, 137, 143, 147, 154, 164, 174, 178, 182, 205], "permittivity_that_each_adds": [4.87, 2.08, 0.15, 0.69, 3.54, 0.67, 1.44, 16.6, 1.0, 0.15, 1.7, 0.19, 5.25, 0.33, 0.11, 1.35, 0.2, 0.4, 0.36, 0.0, 0.06, 0.08, 0.23, 0.23, 0.1, 0.01, 0.06], "other_optical_frequencies_cm-1": [25, 34, 38, 39, 42, 46, 47, 48, 71, 72, 76, 84, 87, 98, 102, 103, 120, 125, 128, 132, 132, 139, 147, 161, 161, 167, 173, 179, 187, 199], "highest_polar_longitudinal_frequency_cm-1": 209}, "ground_state": {"method": "r²SCAN+rVV10", "program": "dft", "energy_above_hull_meV_per_atom": 24, "magnetic_order": "none"}, "notes_on_the_results": {"notes": ["Light that passes straight through the layers has indices of 3.389 and 4.085, which differ by 0.696. The least direct gap is only 0.99 eV in r²SCAN+rVV10, whose gaps are usually too narrow, and spin–orbit coupling is left out, so the electronic permittivity and the figures that follow from it may be far off.", "For a field straight across the layers the static permittivity is 50.1. Of the 41.9 that the ions add to the mean permittivity, 16.6 comes from the vibration at 76 cm⁻¹ (kinetic energy 59% Se, 30% Bi and 10% Sb), 5.25 from that at 102 cm⁻¹ (64% Se and 34% Bi) and 4.87 from that at 15 cm⁻¹ (61% Bi and 34% Se). The polar vibrations' mean frequency, weighted by what each adds and taken over inverse squares, is 36 cm⁻¹.", "The lowest optical vibration's kinetic energy is 61% Bi and 34% Se, and the highest one's 62% Se and 36% Sb.", "The lowest frequency is too near zero to tell whether the crystal would distort, since for such a vibration a real one under 20 cm⁻¹ can't be told from an imaginary one.", "Spin–orbit coupling may invert the bands, and these values, which leave it out, could then be far off.", "The structure's symmetry forbids piezoelectricity."]}, "run_times": {"this_property": ["r²SCAN+rVV10 finite-difference Γ-point phonons with their ground state (20 atoms, 48 k-points): 9.9 min on 16 vCPUs (Intel Xeon).", "r²SCAN+rVV10 finite-difference Γ-point phonons with their ground state (20 atoms, 144 k-points): 48 s on one H100 GPU.", "r²SCAN DFPT permittivity and Born charges with their ground state (20 atoms, 48 k-points, 144-point k-mesh for the density and further k-points of its own for the field's response): 4.0 min on 16 vCPUs (AMD EPYC).", "Together these used 3.7 vCPU-hours and 48 s of an H100."]}}